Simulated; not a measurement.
{"title": "The residual resistivity of IrAl (CsCl type) with Cl on sites of Ir, 6.1 for each 100 of all its sites, which is 12% of its Ir sites", "composition, at.%": {"Ir": 43.9, "Al": 50.0, "Cl": 6.1}, "the perfect crystal": "IrAl (CsCl type), Pm-3m (221)", "series": ["The residual resistivity of IrAl (CsCl type) with Cl on sites of Ir", "The residual resistivity of IrAl (CsCl type) with defects, about 6 for each 100 of all the crystal's sites", "The residual resistivity of aluminides with Cl on sites of the other element, about 6 for each 100 of all the crystal's sites"], "method": "The Kubo–Greenwood formula, summed by our own script on the levels and velocities of plane-wave PAW DFT in VASP 6.6.1, in r²SCAN, PBEsol and LDA, all on structures that PBEsol relaxed at 400 eV on 2×2×2 k-points. Each method has one self-consistent run on each cell, on 8 other inequivalent k-points, at 400 eV, with a Gaussian smearing of 0.1 eV and the PBE PAW datasets Al, Cl and Ir. The runs have no spin, and no moments were tried. A periodic cell conducts perfectly by itself, so each one's conductivity, as a mean over directions, was summed with an added scattering rate η of 0.1 to 0.5 eV (a Lorentzian's half width), and fitted to 1/(ρ + aη) + cη. The result is the cells' mean ρ, and the extrapolation is our own. The atoms are at rest, so it leaves out phonons, as well as grain boundaries, surfaces, spin–orbit coupling and localisation beyond the cell.", "structures found by": "Three supercells of different shapes each had 106 Ir and 106 Al sites. In each, 13 random Ir atoms were replaced by Cl. Each cell was shaken and relaxed on the learned potential PET-MAD, and PBEsol then relaxed its atoms and its cell. The disorder is frozen in, and wasn't annealed. We didn't calculate whether the crystal would hold so much, or would hold it in this form, so a real film may instead have other defects, clusters or a second phase.", "our tests": "We compared about 680 of our results with about 3 defects for each 100 sites, in PBEsol, with the dilute limit by another method and program, which they needn't match exactly. In hosts with ample carriers, about 530 defects with no spin gave a median of 0.99 times that limit, with four fifths between 0.78 and 1.22 times, and all between 0.3 and 2.5. Another 70 weak scatterers, whose limit is under 5 µΩ·cm, gave 0.8 to 2.3 times, and 34 that were run with spin 0.2 to 1.9. In semimetals and other hosts with few carriers, 46 gave 0.1 to 3.3 times. That leaves out the cases that we call unresolved and ten whose guests lay in another place, and no larger amount was compared. The functionals share these errors, so their spread is no bound on them.", "lab check": "This method narrowly passed its lab check on crystals. r²SCAN (or PBEsol, for three with moments) was off by a factor of 1.32 on average, where our limit for passing is 1.35, against the measured residual resistivities of 21 crystals with 2 to 26% of vacancies or solutes. It gave 0.6 to 1.3 times the measured value, but 3.5 times for one nitride whose perfect crystal is unstable. It put in the right order all ten pairs that differ only in amount, and whose measured values differ by over 20%. None had interstitials or exchanged atoms, and none was of NiAl, TiN, Ru, Mo, Rh or Ir.", "doubts": ["Spin–orbit coupling, which these values lack, raised the resistivity of a lone defect of their sort by 16% in our other runs.", "Some of these results are doubtful; see the notes after them."], "results": {"r²SCAN": {"the residual resistivity, in µΩ·cm": 139, "the same from each cell alone, µΩ·cm": [135, 158, 124], "the same from η of 0.2 to 0.6 eV, µΩ·cm": 155, "the same for the perfect crystal, which should give zero, µΩ·cm": 1.2, "states at the Fermi level, per eV and atom": 0.18, "the perfect crystal's states there": 0.18}, "PBEsol": {"the residual resistivity, in µΩ·cm": 141, "the same from each cell alone, µΩ·cm": [141, 163, 120], "the same from η of 0.2 to 0.6 eV, µΩ·cm": 155, "the same for the perfect crystal, which should give zero, µΩ·cm": 2.0, "states at the Fermi level, per eV and atom": 0.2, "the perfect crystal's states there": 0.19}, "LDA": {"the residual resistivity, in µΩ·cm": 141, "the same from each cell alone, µΩ·cm": [142, 162, 118], "the same from η of 0.2 to 0.6 eV, µΩ·cm": 155, "the same for the perfect crystal, which should give zero, µΩ·cm": 2.2, "states at the Fermi level, per eV and atom": 0.2, "the perfect crystal's states there": 0.19}}, "the methods' range, as % of their mean": 1, "the resistivity over the number of defects for each 100 of all the sites, µΩ·cm": {"r²SCAN": 23, "PBEsol": 23, "LDA": 23}, "each element's rough share of the states at the Fermi level within the atoms' spheres, in r²SCAN, %": {"Ir": 91, "Al": 6, "Cl": 4}, "the relaxed cells, in PBEsol": {"density, g/cm³": 12.0, "the perfect crystal's density, g/cm³": 13.6, "swelling over the perfect crystal with as many sites, % by volume (unsure by 0.5 points or more)": 3.7, "the largest principal strain of any cell against the perfect crystal, at equal volumes, % (unsure by up to 2 points)": 1.3, "rms move of the atoms from their sites, Å": 0.24, "shortest and typical distance from an atom of the first element to the nearest of the second, Å": {"Cl–Cl": [2.6, 2.77], "Cl–Ir": [2.37, 2.5], "Cl–Al": [2.19, 2.31], "Ir–Ir": [2.82, 2.96], "Ir–Al": [2.41, 2.53], "Al–Al": [2.62, 2.91]}}, "the first cell": {"vectors, Å": [[-0.003, -12.041, 6.012], [3.038, -6.022, -12.028], [15.338, 3.029, 3.035]], "atoms, Å": [["Al", 4.59, -10.45, -7.5], ["Al", 4.66, -16.44, -4.58], ["Al", 4.6, -13.53, -4.54], ["Al", 4.55, -13.46, -1.5], ["Al", 4.58, -10.5, -4.48], ["Al", 4.66, -10.58, -1.47], ["Al", 4.51, -10.51, 1.42], ["Al", 4.54, -10.86, 4.45], ["Al", 4.69, -7.4, -7.42], ["Al", 4.55, -7.55, -4.51], ["Al", 4.75, -7.46, -1.52], ["Al", 4.92, -7.72, 1.67], ["Al", 4.67, -7.18, 4.55], ["Al", 4.43, -4.61, -7.55], ["Al", 4.38, -4.45, -4.41], ["Al", 4.48, -4.63, -1.36], ["Al", 4.67, -4.42, 1.53], ["Al", 7.67, -10.44, -7.52], ["Al", 4.53, -13.62, 1.51], ["Al", 4.55, -1.57, -1.5], ["Al", 4.62, -1.47, 1.52], ["Al", 7.62, -16.53, -4.53], ["Al", 7.48, -13.62, -4.66], ["Al", 7.65, -13.51, -1.38], ["Al", 7.7, -10.53, -4.49], ["Al", 7.72, -10.54, -1.53], ["Al", 7.51, -10.39, 1.62], ["Al", 7.85, -10.7, 4.38], ["Al", 7.61, -7.42, -7.44], ["Al", 7.74, -7.56, -4.5], ["Al", 7.73, -7.54, -1.5], ["Al", 7.69, -7.52, 1.52], ["Al", 7.74, -7.46, 4.47], ["Al", 10.85, -13.5, -4.56], ["Al", 7.81, -4.59, -7.52], ["Al", 8.02, -4.23, -4.24], ["Al", 7.64, -4.56, -1.45], ["Al", 7.7, -4.48, 1.5], ["Al", 7.68, -4.45, 4.47], ["Al", 7.34, -13.78, 1.37], ["Al", 7.44, -1.43, -1.45], ["Al", 7.68, -1.47, 1.53], ["Al", 10.75, -7.48, -7.5], ["Al", 7.72, 1.51, 1.52], ["Al", 10.82, -13.52, -1.47], ["Al", 10.71, -10.55, -4.47], ["Al", 10.69, -10.59, -1.59], ["Al", 10.74, -10.5, 1.51], ["Al", 10.71, -10.58, 4.43], ["Al", 10.76, -7.5, -4.5], ["Al", 10.74, -7.54, -1.52], ["Al", 10.72, -7.53, 1.47], ["Al", 10.74, -7.54, 4.46], ["Al", 13.69, -13.53, -4.63], ["Al", 10.74, -4.49, -7.49], ["Al", 10.75, -4.47, -4.47], ["Al", 10.82, -4.57, -1.51], ["Al", 10.74, -4.53, 1.5], ["Al", 10.72, -4.49, 4.47], ["Al", 10.89, -1.59, -4.54], ["Al", 10.92, -1.36, -1.44], ["Al", 10.72, -1.46, 1.53], ["Al", 13.77, -7.48, -7.5], ["Al", 10.75, 1.56, 1.53], ["Al", 13.76, -13.5, -1.42], ["Al", 13.8, -10.51, -4.53], ["Al", 13.81, -10.52, -1.54], ["Al", 13.74, -10.52, 1.41], ["Al", 13.75, -10.6, 4.63], ["Al", 13.81, -7.49, -4.54], ["Al", 13.79, -7.52, -1.54], ["Al", 13.76, -7.6, 1.46], ["Al", 13.87, -7.72, 4.37], ["Al", 13.91, -7.6, 7.58], ["Al", 13.81, -4.48, -7.55], ["Al", 13.84, -4.5, -4.49], ["Al", 13.81, -4.51, -1.49], ["Al", 13.73, -4.54, 1.48], ["Al", 13.66, -4.48, 4.36], ["Al", 16.87, -10.38, -4.42], ["Al", 13.82, -1.5, -4.5], ["Al", 13.8, -1.5, -1.46], ["Al", 13.81, -1.46, 1.59], ["Al", 13.7, -1.56, 4.49], ["Al", 13.82, 1.48, 1.64], ["Al", 16.69, -4.29, -7.62], ["Al", 16.96, -13.47, -1.4], ["Al", 16.86, -10.48, -1.48], ["Al", 16.94, -10.55, 1.47], ["Al", 1.54, -13.61, 1.62], ["Al", 16.86, -7.46, -4.53], ["Al", 16.84, -7.49, -1.51], ["Al", 1.37, -10.7, -1.43], ["Al", 1.44, -10.54, 1.39], ["Al", 1.38, -10.53, 4.45], ["Al", 16.85, -4.46, -4.47], ["Al", 16.82, -4.49, -1.48], ["Al", 1.31, -7.49, -1.55], ["Al", 1.14, -7.76, 1.56], ["Al", 4.44, -13.52, -7.53], ["Al", 16.86, -1.49, -4.48], ["Al", 1.48, -4.55, -4.46], ["Al", 1.53, -4.59, -1.36], ["Al", 1.61, -4.53, 1.44], ["Al", 1.46, -1.57, -1.39], ["Al", 4.68, -7.43, -10.46], ["Cl", 3.02, -8.73, -0.67], ["Cl", 3.08, -6.52, 0.82], ["Cl", 3.44, -9.01, 5.36], ["Cl", 5.78, -9.05, 3.78], ["Cl", 6.3, -5.6, -5.23], ["Cl", 6.07, -3.33, -6.57], ["Cl", 9.04, -12.67, -3.13], ["Cl", 9.08, -12.48, 2.37], ["Cl", 9.21, -2.65, -2.25], ["Cl", 15.19, -14.4, -3.07], ["Cl", 15.34, -9.67, 3.04], ["Cl", 14.55, -5.87, 6.05], ["Cl", 15.26, 0.02, 3.8], ["Ir", 3.08, -11.87, -9.05], ["Ir", 3.15, -17.97, -5.91], ["Ir", 3.02, -14.96, -5.92], ["Ir", 3.1, -15.02, -2.95], ["Ir", 3.05, -11.96, -6.01], ["Ir", 2.98, -11.99, -3.01], ["Ir", 3.14, -12.09, 0.0], ["Ir", 2.93, -12.03, 2.98], ["Ir", 3.09, -8.9, -8.86], ["Ir", 3.04, -9.01, -6.0], ["Ir", 3.01, -9.03, -3.1], ["Ir", 2.79, -9.03, 2.94], ["Ir", 3.05, -6.01, -9.02], ["Ir", 3.01, -6.04, -6.01], ["Ir", 3.02, -6.07, -2.99], ["Ir", 3.05, -5.99, 3.17], ["Ir", 2.93, -3.05, -5.94], ["Ir", 2.95, -3.05, -2.88], ["Ir", 3.15, -3.03, 0.05], ["Ir", 3.09, -0.06, 0.01], ["Ir", 6.11, -15.0, -3.07], ["Ir", 6.1, -11.92, -5.95], ["Ir", 6.04, -12.01, -3.0], ["Ir", 6.24, -11.98, 0.02], ["Ir", 6.02, -12.15, 2.97], ["Ir", 6.13, -8.98, -8.99], ["Ir", 6.14, -8.98, -6.0], ["Ir", 6.13, -9.01, -3.03], ["Ir", 6.23, -8.99, -0.03], ["Ir", 6.33, -8.97, 6.18], ["Ir", 6.15, -5.94, -9.01], ["Ir", 6.16, -6.02, -2.89], ["Ir", 6.22, -5.98, -0.01], ["Ir", 6.17, -5.9, 2.9], ["Ir", 5.99, -3.13, -2.93], ["Ir", 6.2, -2.98, 0.06], ["Ir", 6.15, -2.9, 3.05], ["Ir", 6.14, 0.07, 0.04], ["Ir", 9.13, -15.12, -2.99], ["Ir", 9.29, -11.93, -6.11], ["Ir", 9.3, -11.97, -0.03], ["Ir", 9.23, -8.99, -6.01], ["Ir", 9.23, -9.03, -3.01], ["Ir", 9.25, -9.03, 0.0], ["Ir", 9.2, -8.98, 3.0], ["Ir", 9.27, -9.05, 5.96], ["Ir", 9.21, -6.01, -9.03], ["Ir", 9.31, -6.03, -6.02], ["Ir", 9.23, -6.04, -3.0], ["Ir", 9.27, -6.01, -0.01], ["Ir", 9.2, -5.97, 2.99], ["Ir", 9.3, -2.95, -6.02], ["Ir", 9.24, -3.0, 0.13], ["Ir", 9.2, -2.97, 3.03], ["Ir", 9.22, 0.0, 0.04], ["Ir", 12.15, -15.06, -3.0], ["Ir", 12.25, -11.98, -6.05], ["Ir", 12.37, -12.02, -3.01], ["Ir", 12.27, -12.02, 0.01], ["Ir", 12.35, -12.01, 3.02], ["Ir", 12.26, -9.0, -6.02], ["Ir", 12.28, -9.01, -3.04], ["Ir", 12.25, -9.04, -0.08], ["Ir", 12.2, -9.03, 2.91], ["Ir", 12.27, -9.04, 5.91], ["Ir", 12.21, -6.0, -8.98], ["Ir", 12.33, -5.98, -5.98], ["Ir", 12.3, -6.02, -3.02], ["Ir", 12.29, -6.04, -0.02], ["Ir", 12.19, -6.04, 2.97], ["Ir", 12.12, -6.03, 5.97], ["Ir", 12.37, -3.03, -6.02], ["Ir", 12.34, -3.03, -3.01], ["Ir", 12.25, -3.0, 0.01], ["Ir", 12.17, -2.99, 2.97], ["Ir", 12.27, 0.03, 0.08], ["Ir", 12.17, 0.03, 3.0], ["Ir", 15.37, -11.89, -3.03], ["Ir", 15.34, -12.02, 0.0], ["Ir", 15.3, -12.15, 3.0], ["Ir", 15.3, -9.02, -6.04], ["Ir", 15.31, -8.96, -3.07], ["Ir", 15.28, -9.01, -0.11], ["Ir", 15.28, -9.15, 6.17], ["Ir", 15.37, -5.97, -6.03], ["Ir", 15.33, -6.0, -3.03], ["Ir", 15.3, -6.03, -0.06], ["Ir", 15.16, -6.12, 2.88], ["Ir", 15.35, -2.98, -5.92], ["Ir", 15.33, -3.01, -2.93], ["Ir", 15.26, -3.01, 0.04], ["Ir", 15.21, -3.09, 2.99], ["Ir", 15.3, -0.07, 0.06]]}, "notes_on_the_results": {"doubts": ["In the relaxation up to 14 of a cell's atoms on sites moved by over 0.6 Å, so many of its defects may have changed their form, and the name says only how they began.", "A relaxation stopped early, with forces of up to 0.10 eV/Å and pressures of up to 0.3 GPa."]}, "run_times": ["relaxations with the learned potential PET-MAD, and not DFT, 4 runs (212 atoms): 33 to 44 s each on 4 vCPUs (AMD EPYC, Intel Xeon).", "PBEsol relaxation, in VASP, 11 runs (212 atoms): 726 to 5,878 s each on 32 vCPUs (AMD EPYC).", "r²SCAN single point with optical matrix elements, in VASP, 6 runs (212 atoms): 1,702 to 2,724 s each on 32 vCPUs (AMD EPYC, Intel Xeon).", "PBEsol single point with optical matrix elements, in VASP, 6 runs (212 atoms): 1,143 to 2,079 s each on 32 vCPUs (AMD EPYC, Intel Xeon).", "LDA single point with optical matrix elements, in VASP, 6 runs (212 atoms): 776 to 1,987 s each on 32 vCPUs (AMD EPYC, Intel Xeon)."]}